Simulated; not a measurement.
{"what": "the O 1s and Al 2p XPS lines at a defect", "defect": "a vacancy of O", "passivant": "2 H", "place": "2.1 Å into the amorphous Al₂O₃ from interface 1, amorphous Al₂O₃ under amorphous SiO₂", "stack": "amorphous Al₂O₃ on amorphous SiO₂", "series": ["XPS lines: 2 H at the O vacancy of amorphous Al₂O₃ in a stack of amorphous Al₂O₃ on amorphous SiO₂, by its depth at interface 1, amorphous Al₂O₃ under amorphous SiO₂"], "model": "The clean cell has 235 atoms and is 11.0 × 11.0 Å in the plane. It repeats 11 Å of amorphous Al₂O₃ and 13 Å of amorphous SiO₂, with no vacuum. The periodic stack has 11 Å of amorphous Al₂O₃ and 13 Å of amorphous SiO₂, with two abrupt interfaces and no hydrogen. Both glasses were melted and quenched together, with walls to keep their cations from mixing, on the learned potential NEP89, and then annealed on the learned potential PET-MAD, while a restraint kept the layers from polarising along the normal. This one was chosen from 8 that r²SCAN relaxed, by their energies, gaps, built-in fields and odd coordinations. r²SCAN aged it by keeping whichever of 140 local disturbances lowered it, and relaxed its atoms and its period at a fixed area. It is one model of many possible local structures.", "method": "XPS binding energies by ΔSCF in VASP 6.6.1, with plane waves to 420 eV and PAW potentials, in the screened hybrid HSE06, the meta-GGA r²SCAN and the GGA PBEsol, each self-consistent. A binding energy is the total energy with one core electron taken from one atom, less the ground state's, with the atoms held. The valence electrons relax about the hole. The hole is spherical and has no spin, and the other core electrons are frozen, so there are no multiplets, spin–orbit splittings, satellites or widths. The structures were relaxed beforehand in our DFT code's HSE06. The runs have the one k-point (¼, ¼, ¼). The electron leaves the cell, and the hole's periodic images are removed by this study's own solution of Komsa and Pasquarello's model, with the layers' calculated optical permittivities. That leaves a lone hole at its nearest interface, with the thick layer on each side going on for ever, and with any layer of under 8.5 Å between them as it is. No layer has free carriers. The defect has the lowest form that a search found near its site, from starts that were built by rule or proposed by learned potentials. It's named as it was built, and its bonds show what it became. Only a few of the added and near atoms have a hole. Most near ones were picked for a bond to an added atom or for the largest change of their potential in our DFT code, so they aren't typical. Each charge has the spin that a search for lower electronic states found in our DFT code, and keeps it with the hole. Of the charges that stayed at the defect, those given are up to three that HSE06 has lowest as the Fermi level crosses the gap of amorphous Al₂O₃, with the one at its top, and the neutral one of a bare O vacancy. None under −4 was tried, and those over +4 only for some impurities and added protons. The defect's own images are removed by that model too, with static permittivities, and its cell is lined up with the clean stack at the far atoms. The PAW files are Al_GW, H, O and Si_GW. VASP's warning from BRMIX comes once, as a charged cell's run starts from neutral atoms' densities, and is harmless there. Where mixing didn't settle, a run went on by direct minimisation, and any error from FEXCP is that first try's.", "known_errors": "Against measurements, this study's HSE06 values (r²SCAN's at metals) were off on average by 0.32 eV (28.4%) in 55 shifts of atoms at interfaces or defects (with the right sign in 50 of the 51 of 0.3 eV or more), 0.33 eV (12.1%) in 16 shifts between layers (with the right sign in 16 of the 16 of 0.3 eV or more) and 0.42 eV (42% of a typical shift of 1 eV) in 38 lines counted from another element's or from a metal's Fermi level. Our marks are 25% with nine right signs in ten for each of the first two groups, and 0.5 eV for the third. By those, the first misses. Without GeO₂'s values, whose miss led us to change Ge's PAW file, the first group was 0.29 eV (26.6%) off, and the first misses. 49 more measured values have no calculated one. A measured peak's assignment to a bonding is itself often inferred, and some were measured on another shell, as Ga's and Ge's 3d. Of the shifts in the first two groups, O's 12 were 0.50 eV (32.1%) off. As a test of the frozen core, HSE06's shifts between gas molecules were set against all-electron ΔSCF in PySCF: O 1s was, on average over 15 shifts, 0.02 eV (1%) off; Al 2p was, on average over 2 shifts, 0.15 eV (12%) off. In r²SCAN, a cell of twice the area moved six shifts in three clean stacks by up to 0.04 eV (4% of a shift of 1 eV), and a 4 × 4 mesh of k-points by up to 0.01. A shift between two layers includes this model's interface dipole. Its error can only be judged from the band offsets, which have the functional's own error too. Over this study's defects the size checks average 0.02, 0.03 and 0.07 eV at charges 0, ±1 and ±2 (about 9, 3 and 6% of the initial-state changes), though far-reaching forms have none. At ±3 and ±4, where few have one, the correction for the defect's images averages 0.4 eV (25%). No higher charge has one, so those are the least sure. ", "notes": ["With the defect in charge +4, the passivant has left the vacancy's neighbours, and bonds only to O94 and O218; O94 lies 1.3 Å from its own site in the clean stack; 14 bonds beyond the defect's own atoms have formed or broken, so the changes include a rearrangement of the stack; the far atoms' levels scatter by up to 0.18 eV about the model of its charge (18% of a shift of 1 eV), so the correction and line-up that all its values share are less sure."], "conventions": "A shift is positive where the binding energy is higher, and counts from a layer's mean line in the clean stack: O 1s and Al 2p from that of the amorphous Al₂O₃. A mean line is that of the layer's regular inner atoms, with their mean initial state and the mean screening of up to three of them. A shift's initial-state part is that of the core's Kohn–Sham level in the ground state, and its final-state part is the rest, which comes from how the hole is screened. Each binding energy is calculated as a difference from the same line in a gas, and put on an absolute scale by the measured O 1s at 539.9 eV in H₂O (as given in Huang, J. Chem. Theory Comput., 20, 7990, 2024) and Al 2p at 79.33 eV in Al(C₅H₇O₂)₃ (as given in Schaaf, Lawrence Berkeley Laboratory preprint LBL-4176, 1975, on an old scale that is probably about 0.2 eV low). A shift uses no measured value. The valence edge of amorphous Al₂O₃ is its bulk's, at the layer's middle in the clean stack, in each functional's own bands, and a crystal's includes spin–orbit coupling. Its distance from this cell's last filled level is our DFT code's, with r²SCAN's for PBEsol. A measurement from the Fermi level is higher by that level's height over the edge. An IAO charge is an atom's charge in our DFT code's intrinsic atomic orbitals, in HSE06, without the hole. Atoms keep their numbers in the clean stack. A depth counts from the plane that divides two layers, which an interface's own atoms can lie on either side of. Interface 1 is amorphous Al₂O₃ under amorphous SiO₂. Interface 2 is amorphous Al₂O₃ over amorphous SiO₂. Added atoms follow the last. A change is an atom's binding energy with the defect, less its own in the clean stack. Places in Å count from the defect's centre, with z across the layers. In the model of the images the defect is three Gaussian charges of either sign, at that centre and 4 Å above and below it, which add up to its own and are fitted to the far atoms' levels.", "mean_lines_of_the_clean_stack": [{"line": "Al 2p", "layer": "amorphous Al₂O₃", "inner_atoms": 24, "of_which_a_hole_counts_in_the_mean": 3, "shift_eV": "the zero", "Al 2p binding energy from the valence edge of amorphous Al₂O₃, eV": {"HSE06": 72.06, "r²SCAN": 72.88, "PBEsol": 73.17}, "standard_deviation_of_their_initial_state_shifts_in_PBEsol_eV": 0.43, "slope_of_the_layer's_initial_state_shifts_along_z_in_PBEsol_eV_per_nm": -0.09, "part of the line that is screening by the other layers, in the continuum model, eV": 0.03}, {"line": "O 1s", "layer": "amorphous Al₂O₃", "inner_atoms": 36, "of_which_a_hole_counts_in_the_mean": 3, "shift_eV": "the zero", "O 1s binding energy from the valence edge of amorphous Al₂O₃, eV": {"HSE06": 528.57, "r²SCAN": 529.46, "PBEsol": 529.8}, "standard_deviation_of_their_initial_state_shifts_in_PBEsol_eV": 0.51, "slope_of_the_layer's_initial_state_shifts_along_z_in_PBEsol_eV_per_nm": -0.09, "part of the line that is screening by the other layers, in the continuum model, eV": 0.03}, {"line": "O 1s", "layer": "amorphous SiO₂", "inner_atoms": 33, "of_which_a_hole_counts_in_the_mean": 3, "shift_eV": {"HSE06": 0.68, "r²SCAN": 0.68, "PBEsol": 0.68}, "O 1s binding energy from the valence edge of amorphous Al₂O₃, eV": {"HSE06": 529.25, "r²SCAN": 530.14, "PBEsol": 530.48}, "standard_deviation_of_their_initial_state_shifts_in_PBEsol_eV": 0.16, "slope_of_the_layer's_initial_state_shifts_along_z_in_PBEsol_eV_per_nm": -0.02, "part of the line that is screening by the other layers, in the continuum model, eV": -0.04}], "the_same_atoms_in_the_clean_stack": [{"atom": "O94", "place": "1.7 Å into the amorphous Al₂O₃ from interface 1", "bonds_angstrom": {"Al39": 1.755, "Al23": 1.792, "Al6": 1.874}, "bond_angles_degrees": [95, 102, 113], "iao_charge": -0.92, "O 1s shift, eV": {"HSE06": -0.41, "r²SCAN": -0.44, "PBEsol": -0.41}, "parts_of_PBEsol's_shift_eV": {"initial_state": -0.53, "final_state": 0.12}}, {"atom": "O189", "place": "4.8 Å into the amorphous Al₂O₃ from interface 1", "bonds_angstrom": {"Al26": 1.681, "Al34": 1.688}, "bond_angles_degrees": [162], "iao_charge": -0.94, "O 1s shift, eV": {"HSE06": -1.17, "r²SCAN": -1.14, "PBEsol": -1.13}, "parts_of_PBEsol's_shift_eV": {"initial_state": -1.1, "final_state": -0.03}}, {"atom": "Al38", "place": "2.2 Å into the amorphous Al₂O₃ from interface 1", "bonds_angstrom": {"O128": 1.718, "O96": 1.751, "O98": 1.751, "O70": 1.756}, "iao_charge": 1.34, "Al 2p shift, eV": {"HSE06": -0.7, "r²SCAN": -0.69, "PBEsol": -0.65}, "parts_of_PBEsol's_shift_eV": {"initial_state": -0.78, "final_state": 0.13}}], "with_the_defect": [{"charge": "+4", "net_spin_moment_mu_B": 0, "Fermi levels at which our DFT code's HSE06 has it lowest of the charges that stayed at the defect, in eV over the valence edge of amorphous Al₂O₃ where that layer comes nearest, in a gap of 5.44 eV": [0.0], "place": "2.0 Å into the amorphous Al₂O₃ from interface 1", "new_bonds_angstrom": {"Al2–O110": 1.98, "Al3–O74": 2.12, "Al6–O62": 2.02, "Al13–O178": 1.78, "Al19–O106": 2.19, "Al22–O54": 2.0, "Al23–O213": 1.83, "Al32–O177": 2.16, "Al38–O57": 1.91, "O94–H236": 1.01, "O218–H237": 0.97}, "broken_bonds_angstrom": {"Al8–O178": 3.12, "Al13–O218": 3.2, "Al30–O194": 2.84, "Al37–O197": 2.82, "Al39–O94": 3.21, "Al47–O116": 2.81, "Al50–O213": 3.43}, "atoms_with_a_hole": [{"atom": "O94", "which": "bonded to the added H", "place": "2.3 Å into the amorphous Al₂O₃ from interface 1", "bonds_angstrom": {"H236": 1.006, "Al6": 1.754, "Al23": 1.853}, "bond_angles_degrees": [109, 111, 139], "iao_charge": -0.79, "O 1s shift, eV": {"HSE06": 3.26, "r²SCAN": 3.23, "PBEsol": 3.06}, "parts_of_PBEsol's_shift_eV": {"initial_state": 2.7, "final_state": 0.36}, "change_eV": {"HSE06": 3.67, "r²SCAN": 3.67, "PBEsol": 3.47}, "parts_of_PBEsol's_change_eV": {"initial_state": 3.23, "final_state": 0.24}}, {"atom": "O189", "which": "3.3 Å from the defect's centre", "place": "4.7 Å into the amorphous Al₂O₃ from interface 1", "bonds_angstrom": {"Al34": 1.714, "Al26": 1.721}, "bond_angles_degrees": [167], "iao_charge": -0.92, "O 1s shift, eV": {"HSE06": 1.13, "r²SCAN": 1.15, "PBEsol": 1.11}, "parts_of_PBEsol's_shift_eV": {"initial_state": 1.27, "final_state": -0.16}, "change_eV": {"HSE06": 2.3, "r²SCAN": 2.28, "PBEsol": 2.23}, "parts_of_PBEsol's_change_eV": {"initial_state": 2.36, "final_state": -0.13}}, {"atom": "Al38", "which": "3.1 Å from the defect's centre", "place": "1.8 Å into the amorphous Al₂O₃ from interface 1", "bonds_angstrom": {"O128": 1.755, "O70": 1.758, "O96": 1.806, "O57": 1.912}, "iao_charge": 1.38, "Al 2p shift, eV": {"HSE06": 2.75, "r²SCAN": 2.71, "PBEsol": 2.6}, "parts_of_PBEsol's_shift_eV": {"initial_state": 2.53, "final_state": 0.07}, "change_eV": {"HSE06": 3.44, "r²SCAN": 3.4, "PBEsol": 3.25}, "parts_of_PBEsol's_change_eV": {"initial_state": 3.31, "final_state": -0.06}}], "near_atoms_angstrom": {"O94": [-0.65, 0.92, -0.29], "H237": [-0.01, -1.18, 1.21], "Al23": [-1.55, -0.68, -0.51], "H236": [-0.5, 1.35, -1.19], "O218": [-0.73, -1.66, 0.78], "Al6": [-0.17, 2.0, 1.0], "O128": [1.91, -0.43, 1.36], "O206": [-1.1, 0.85, 2.2], "O75": [-1.32, -0.56, -2.24], "O110": [1.59, 2.14, 1.34], "Al38": [2.63, -1.55, 0.21], "O189": [-0.19, 1.97, -2.64], "Al26": [-0.26, 0.37, -3.27], "Si132": [2.59, 0.93, 1.87], "O62": [0.32, 3.46, -0.31], "O96": [1.87, -2.85, -0.78], "O70": [3.38, -0.51, -1.0], "Al4": [-0.89, -3.26, 1.79], "O224": [1.08, -3.3, 1.67], "Al34": [0.27, 3.54, -2.14], "O171": [-0.7, -2.69, 3.41]}, "PBEsol's initial-state changes of the near atoms' lines, with no hole, eV": {"O94 1s": 3.23, "Al23 2p": 2.2, "O218 1s": 3.15, "Al6 2p": 2.67, "O128 1s": 3.23, "O206 1s": 3.22, "O75 1s": 2.02, "O110 1s": 3.51, "Al38 2p": 3.31, "O189 1s": 2.36, "Al26 2p": 1.88, "Si132 2p": 3.06, "O62 1s": 1.92, "O96 1s": 2.02, "O70 1s": 1.92, "Al4 2p": 2.25, "O224 1s": 1.94, "Al34 2p": 2.03, "O171 1s": 1.85}}, {"charge": "+2", "net_spin_moment_mu_B": 0, "place": "3.0 Å into the amorphous Al₂O₃ from interface 1", "new_bonds_angstrom": {"Al23–H237": 1.86, "Al38–H237": 1.65, "O189–H236": 0.99}, "atoms_with_a_hole": [{"atom": "O94", "which": "2.0 Å from the defect's centre", "place": "1.6 Å into the amorphous Al₂O₃ from interface 1", "bonds_angstrom": {"Al23": 1.767, "Al6": 1.795, "Al39": 1.853}, "bond_angles_degrees": [97, 112, 119], "iao_charge": -0.9, "O 1s shift, eV": {"HSE06": 1.66, "r²SCAN": 1.62, "PBEsol": 1.55}, "parts_of_PBEsol's_shift_eV": {"initial_state": 1.49, "final_state": 0.06}, "change_eV": {"HSE06": 2.07, "r²SCAN": 2.05, "PBEsol": 1.96}, "parts_of_PBEsol's_change_eV": {"initial_state": 2.02, "final_state": -0.06}}, {"atom": "O189", "which": "bonded to the added H", "place": "4.6 Å into the amorphous Al₂O₃ from interface 1", "bonds_angstrom": {"H236": 0.992, "Al34": 1.824, "Al26": 1.83}, "bond_angles_degrees": [106, 109, 145], "iao_charge": -0.78, "O 1s shift, eV": {"HSE06": 3.42, "r²SCAN": 3.37, "PBEsol": 3.16}, "parts_of_PBEsol's_shift_eV": {"initial_state": 2.76, "final_state": 0.4}, "change_eV": {"HSE06": 4.59, "r²SCAN": 4.51, "PBEsol": 4.29}, "parts_of_PBEsol's_change_eV": {"initial_state": 3.85, "final_state": 0.44}}, {"atom": "Al38", "which": "bonded to the added H", "place": "2.3 Å into the amorphous Al₂O₃ from interface 1", "bonds_angstrom": {"H237": 1.654, "O128": 1.706, "O96": 1.727, "O70": 1.74}, "iao_charge": 1.25, "Al 2p shift, eV": {"HSE06": 0.45, "r²SCAN": 0.42, "PBEsol": 0.43}, "parts_of_PBEsol's_shift_eV": {"initial_state": 0.5, "final_state": -0.07}, "change_eV": {"HSE06": 1.15, "r²SCAN": 1.12, "PBEsol": 1.08}, "parts_of_PBEsol's_change_eV": {"initial_state": 1.27, "final_state": -0.19}}], "near_atoms_angstrom": {"H237": [0.75, -0.95, 0.62], "O75": [-1.06, -1.15, -1.05], "Al23": [-0.98, -1.64, 0.66], "O94": [-1.4, -0.12, 1.46], "Al26": [-0.18, -0.19, -2.16], "O189": [-0.4, 1.54, -1.6], "Al6": [-0.15, 0.71, 2.45], "H236": [-1.36, 1.75, -1.59], "O81": [1.29, -1.13, -2.25], "Al38": [2.29, -1.54, 0.77], "O110": [1.54, 0.94, 2.3], "Al34": [0.47, 3.07, -1.12], "O218": [-0.4, -3.2, 1.33], "O70": [3.47, -0.72, -0.22], "O96": [2.07, 0.13], "O192": [-1.14, -0.29, -3.65], "O128": [2.71, -1.34, 2.41], "O205": [-3.03, 2.7, -1.64], "O71": [-0.58, 4.44, -1.3], "Al9": [-2.35, 4.4, -1.06], "Al7": [-3.54, 2.15, -3.4]}, "PBEsol's initial-state changes of the near atoms' lines, with no hole, eV": {"O75 1s": 1.39, "Al23 2p": 1.51, "O94 1s": 2.02, "Al26 2p": 2.09, "O189 1s": 3.85, "Al6 2p": 1.44, "O81 1s": 1.15, "Al38 2p": 1.27, "O110 1s": 1.67, "Al34 2p": 1.81, "O218 1s": 1.13, "O70 1s": 1.02, "O96 1s": 0.88, "O192 1s": 1.14, "O128 1s": 1.25, "O205 1s": 1.27, "O71 1s": 0.96, "Al9 2p": 0.89, "Al7 2p": 0.72}}, {"charge": "0", "net_spin_moment_mu_B": 0, "Fermi levels at which our DFT code's HSE06 has it lowest of the charges that stayed at the defect, in eV over the valence edge of amorphous Al₂O₃ where that layer comes nearest, in a gap of 5.44 eV": [3.15, 5.44], "place": "2.2 Å into the amorphous Al₂O₃ from interface 1", "new_bonds_angstrom": {"Al6–H236": 1.67, "Al23–H237": 1.84, "Al38–H237": 1.63, "Al52–H236": 1.75}, "atoms_with_a_hole": [{"atom": "O94", "which": "1.8 Å from the defect's centre", "place": "1.5 Å into the amorphous Al₂O₃ from interface 1", "bonds_angstrom": {"Al23": 1.707, "Al39": 1.781, "Al6": 1.867}, "bond_angles_degrees": [98, 124, 126], "iao_charge": -0.92, "O 1s shift, eV": {"HSE06": -0.18, "r²SCAN": -0.2, "PBEsol": -0.18}, "parts_of_PBEsol's_shift_eV": {"initial_state": -0.27, "final_state": 0.09}, "change_eV": {"HSE06": 0.23, "r²SCAN": 0.23, "PBEsol": 0.23}, "parts_of_PBEsol's_change_eV": {"initial_state": 0.27, "final_state": -0.04}}, {"atom": "O189", "which": "3.0 Å from the defect's centre", "place": "4.8 Å into the amorphous Al₂O₃ from interface 1", "bonds_angstrom": {"Al26": 1.681, "Al34": 1.7}, "bond_angles_degrees": [164], "iao_charge": -0.94, "O 1s shift, eV": {"HSE06": -1.24, "r²SCAN": -1.22, "PBEsol": -1.19}, "parts_of_PBEsol's_shift_eV": {"initial_state": -1.11, "final_state": -0.08}, "change_eV": {"HSE06": -0.07, "r²SCAN": -0.08, "PBEsol": -0.07}, "parts_of_PBEsol's_change_eV": {"initial_state": -0.02, "final_state": -0.05}}, {"atom": "Al38", "which": "bonded to the added H", "place": "2.3 Å into the amorphous Al₂O₃ from interface 1", "bonds_angstrom": {"H237": 1.632, "O128": 1.711, "O96": 1.731, "O70": 1.741}, "iao_charge": 1.24, "Al 2p shift, eV": {"HSE06": -0.55, "r²SCAN": -0.56, "PBEsol": -0.53}, "parts_of_PBEsol's_shift_eV": {"initial_state": -0.45, "final_state": -0.08}, "change_eV": {"HSE06": 0.15, "r²SCAN": 0.13, "PBEsol": 0.11}, "parts_of_PBEsol's_change_eV": {"initial_state": 0.32, "final_state": -0.21}}], "near_atoms_angstrom": {"H237": [0.57, -0.99, -0.24], "Al6": [-0.47, 0.9, 1.41], "O94": [-1.63, -0.38, 0.71], "H236": [-1.04, 1.75, 0.09], "Al23": [-1.12, -1.73, -0.2], "O110": [1.29, 0.94, 1.35], "O75": [-1.18, -1.16, -1.9], "Al38": [-1.48, -0.07], "Al26": [-0.29, -0.12, -2.95], "O189": [-0.17, 1.53, -2.6], "O128": [2.52, -1.3, 1.59], "Si132": [2.65, 0.27, 1.89], "O218": [-0.51, -3.3, 0.44], "O62": [0.59, 3.33, -0.24], "O81": [1.18, -1.11, -3.07], "O86": [-0.81, 2.55, 2.24], "O70": [3.34, -0.7, -1.03], "Al52": [-1.0, 3.41, 0.66], "Al34": [0.31, 3.04, -2.0], "O96": [1.95, -3.07, -0.73], "O116": [-2.67, 3.56, -0.15]}, "PBEsol's initial-state changes of the near atoms' lines, with no hole, eV": {"Al6 2p": -0.18, "O94 1s": 0.27, "Al23 2p": 0.22, "O110 1s": 0.35, "O75 1s": 0.24, "Al38 2p": 0.32, "Al26 2p": 0.11, "O189 1s": -0.02, "O128 1s": 0.27, "Si132 2p": 0.3, "O218 1s": 0.27, "O62 1s": -0.66, "O81 1s": 0.05, "O86 1s": -0.37, "O70 1s": 0.11, "Al52 2p": -0.29, "Al34 2p": -0.07, "O96 1s": 0.07, "O116 1s": -0.06}}], "agreement_of_the_functionals_on_the_changes": {"margin": 0.1, "all methods": {"on_each_atom's_sign": {"agree": 8, "disagree": 0, "too_close_to_tell": 1}, "on_each_pair's_order": {"agree": 35, "disagree": 0, "too_close_to_tell": 1}}, "r²SCAN against HSE06": {"on_each_atom's_sign": {"agree": 8, "disagree": 0, "too_close_to_tell": 1}, "on_each_pair's_order": {"agree": 35, "disagree": 0, "too_close_to_tell": 1}, "mean_difference": -0.0244, "mean_absolute_difference_as_percent_of_the_mean_size": 1.2, "mean_absolute_difference_in_changes_between_atoms_as_percent_of_their_mean_size": 1.3}, "PBEsol against HSE06": {"on_each_atom's_sign": {"agree": 8, "disagree": 0, "too_close_to_tell": 1}, "on_each_pair's_order": {"agree": 35, "disagree": 0, "too_close_to_tell": 1}, "mean_difference": -0.109, "mean_absolute_difference_as_percent_of_the_mean_size": 5.5, "mean_absolute_difference_in_changes_between_atoms_as_percent_of_their_mean_size": 5.8}}, "median minutes for one hole on 32 CPUs, with each functional starting from the last one's orbitals": {"PBEsol": 2.7, "r²SCAN": 3.0, "HSE06": 12.9}, "run_times": ["single points of the ground state in VASP, in PBEsol, then r²SCAN, then HSE06, 4 runs (235 to 236 atoms): 1,096 to 2,044 s each on 32 vCPUs (AMD EPYC, Intel Xeon).", "single points with a core hole in VASP, in PBEsol, then r²SCAN, then HSE06, 21 runs (235 to 236 atoms): 839 to 2,184 s each on 32 vCPUs (AMD EPYC, Intel Xeon)."]}